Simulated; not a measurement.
{"formula": "LaY3Co8", "space_group": "R3m", "property": "magnetocrystalline anisotropy and orbital moments", "method": {"name": "r²SCAN with spin–orbit coupling, in the projected form, by second variation, summed by tetrahedra, without the spins' canting", "program": "dft", "known_error": "On 20 ferromagnetic metals in our tests, given their measured structures and orders, it had the measured easy direction for 16 and the anisotropy constant within a factor of two for 10, but another order can reverse its sign. r²SCAN has no unique form for spins that can tilt. On 60 random magnets with small cells, in the DFT code but with smearing, older PAW data and coarser k-meshes, the spin–orbit part in its multicollinear form, which we trust less, differed from the projected form's by a median of 21%, and had the other sign for 6."}, "notes": ["The anisotropy is for 0 K, and includes the dipolar energy. We haven't tested the orbital moments against measurements.", "An element's sites are numbered as they come in the structure.", "The remaining notes are on the crystal's structure and ground state.", "r²SCAN puts the magnetic metals Cr, Fe and Co too low in energy beside many of their compounds, so one that has been made can seem unstable, most of all where that element is among its competing phases.", "r²SCAN can give a metal moments that are too large, or that the real one lacks, and can choose the wrong order."], "caution": "Some of these results are doubtful; see the notes after them.", "structure": {"cell": {"a": 5.18, "c": 24.415}, "sites": [["La", "3a", 0, 0, 0], ["Y", "3a", 0, 0, 0.1276], ["Y", "3a", 0, 0, 0.5037], ["Y", "3a", 0, 0, 0.6306], ["Co", "3a", 0, 0, 0.3156], ["Co", "3a", 0, 0, 0.8157], ["Co", "9b", 0.1635, 0.8365, 0.4017], ["Co", "9b", 0.1707, 0.8293, 0.896]], "relaxed_in": "r²SCAN", "starting_structure": "a calculated one from the Alexandria database"}, "values": {"anisotropy_constant_MJ_per_m3": -0.012, "anisotropy_energy_meV_per_magnetic_atom": -0.0018, "easy_plane_at_right_angles_to": "c", "direction_is_clear_of_the_k_point_error": false, "spin_magnetisation_T": 0.49, "orbital_moments_μB": {"spins along c": {"La": -0.023, "Y1": -0.015, "Y2": -0.014, "Y3": -0.007, "Co1": 0.081, "Co2": 0.079, "Co3": 0.078, "Co4": 0.079}, "spins along a": {"La": -0.019, "Y1": -0.009, "Y2": -0.012, "Y3": -0.012, "Co1": 0.074, "Co2": 0.069, "Co3": 0.079, "Co4": 0.078}}}, "ground_state": {"method": "r²SCAN", "program": "dft", "energy_above_hull_meV_per_atom": 97, "magnetic_order": "ferromagnetic"}, "notes_on_the_results": {"notes": ["Spin–orbit coupling is added to the collinear state by second variation. In r²SCAN the spin moments within atomic spheres are La −0.32, Y1 −0.29, Y2 −0.28, Y3 −0.32, Co1 1.41, Co2 1.74, Co3 1.40, Co4 1.43 μB. The magnetic atoms are taken to be those of Co1, Co2, Co3 and Co4.", "The spins come out lying in the plane at right angles to c. Along c they cost 0.0018 meV per magnetic atom more, so K = −0.0123 MJ/m³, to within about 0.0307 from the k-points and how they are summed. K is too near its error, so which direction is easier isn't settled.", "In meV per magnetic atom, the energy along a less that along c is made of +0.0060 from spin–orbit coupling in second variation with smearing, −0.0090 from removing the smearing and +0.0012 from the dipolar fields between the atoms (without a sample's shape). Half the change in each element's spin–orbit energy is La −0.0044, Y +0.0136, Co −0.0012. That splits what two elements cause together equally between them, and would add up to the first part if second order were exact. Here the shares add up to +0.0080, which is far from it, so they are at best a rough guide to which element causes the anisotropy.", "Orbital moments are means over a site's atoms, projected on orthogonalised (Löwdin) atomic orbitals, in second variation, and positive where parallel to the atom's spin.", "The anisotropy field 2|K|/M would be 0.063 T, but no field, magnetic hardness or energy product is given as a value, since K's sign isn't settled.", "The dipolar part is summed over the spin density of the run without spin–orbit coupling. It leaves out each atom's field on itself, taking an atom to be all the points that lie nearest to it. With touching spheres as the atoms, it would be +0.0014 meV per magnetic atom, in place of +0.0012.", "In its projected form, r²SCAN sees the spin density only along the direction that is being tested, so a tilt of the spins away from that direction has no exchange field. Symmetry lets the spins cant when they lie along some of these directions. The projected form leaves out the energy of that canting, which can exceed the whole anisotropy, and reverse its sign.", "The finest k-mesh has 1,568 points. The directions' energies are summed on it by tetrahedra, which have no smearing but converge more slowly with the k-mesh. The density, the spin and orbital moments and the elements' shares have a Gaussian smearing of 0.1 eV. The PAW data and the cutoff, of 561 eV, are the defaults of the DFT code."]}, "run_times": {"this_property": ["r²SCAN single point (12 atoms, 196 k-points, spin-polarised): 34 s on 4 vCPUs (Intel Xeon).", "NumPy and SciPy, dipolar sum over the spin density: 6 s on 4 vCPUs (Intel Xeon).", "r²SCAN single point with force-theorem magnetic anisotropy, continued from the converged state (12 atoms, 196 k-points, 1,568-point k-mesh for the non-self-consistent bands, spin-polarised): 4.8 min on 4 vCPUs (Intel Xeon).", "Together these used 22 vCPU-minutes."]}}